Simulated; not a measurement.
{"material": "amorphous SiO₂/largely crystalline HfO₂ with an oxide layer of 75% Rb and 25% Ge", "family": "dipole layers between amorphous silica and largely crystalline hafnia", "design": {"dopant": "Rb", "codopant": "Ge", "share": 25}, "added_cations_1e14_per_cm2": {"Ge": 1.81, "Rb": 5.44}, "method": "Learned potentials made this structure. NEP89 quenched the two films, and PET-MAD relaxed them, and then, with every mass set to 25 u, melted the middle of the stack at 5000 K, held it at 3200 K for 4.5 ps, cooled it to 1400 K in 9 ps and then to 100 K, and relaxed it. r²SCAN at 500 eV (PAW, Γ point, dipole correction) then relaxed it for up to 12 steps, towards 0.12 eV/Å. Atoms tagged 0 stayed where the potentials put them, and those tagged 2 moved as one body. The undoped stacks' and crystalline oxides' values were calculated beforehand in the DFT code, with the same PAW files. A threshold shift is the vacuum step of a blank, which is the same stack with a layer of HfO₂, less this stack's.", "check_against_measurements": "This method missed its check: for six elements, differences between mean shifts were 0.32 V off, where 0.25 was allowed and predicting no change gives 0.44. That supports a large change's direction, and not its size. The other quantities are unchecked. No measured shift was compared for Ge. No measured shift was compared for Rb.", "limits": "There is no silicon channel, gate metal or fixed charge, and the layer was put at the interface by hand. The potentials have no explicit long-range electrostatics. PET-MAD's energies favour large dipoles more than r²SCAN's do, so it probably exaggerates differences between layers. The slab's free faces can set its gap. The melt's height is fixed by an assumed volume for each oxide, which the added thickness mostly repeats.", "note": "This is one small glass. Its step scatters from glass to glass by 0.6 to 1.2 V, depending on the layer, so only the mean of many is a prediction. A state's shares are as the DFT code divides it among the atoms, and another division would give other shares.", "zero_of_the_shifts": "The blank only adds HfO₂ to HfO₂, which should shift nothing, yet its vacuum step lies 0.26 ± 0.05 V from that of the stack with no layer, for an unknown cause. So the zero of these shifts is unsure by about that much, and those from the blank were mostly more negative than the measured ones.", "threshold_shift_of_all_cells_V": {"mean": -1.638, "standard_error": 0.102, "cells": 123, "mean_from_the_stack_with_no_layer": -1.373}, "r2SCAN": {"vacuum_step_hafnia_less_silica_eV": -0.517, "slab_gap_eV": 3.431, "highest_filled_state_shares": {"O": 0.93, "Si": 0.02, "Hf": 0.0, "Rb": 0.02, "Ge": 0.03}, "lowest_empty_state_shares": {"O": 0.6, "Si": 0.13, "Hf": 0.0, "Rb": 0.06, "Ge": 0.2}, "threshold_shift_V": -0.031, "largest_force_left_eV_per_angstrom": 0.118, "dopants": {"Ge": {"effective_coordination_number": 3.81, "oxygen_bond_angstrom": 1.762, "share_of_its_oxygens_on_Si": 0.75, "share_of_its_oxygens_on_Hf": 0.12}, "Rb": {"effective_coordination_number": 6.09, "oxygen_bond_angstrom": 2.923, "share_of_its_oxygens_on_Si": 0.65, "share_of_its_oxygens_on_Hf": 0.45}}, "Si_O_Si_bridges": 42, "oxygens_on_one_Si": 12, "O_O_bonds": 0}, "structure_from_the_learned_potentials": {"cell_angstrom": [10.5, 10.5, 29.0], "elements": "O O Si Si O O O O O Si O O O Si Si Si O O Si O Si O O Si O Si O Si O O O O O O O Si Si O Si O Si Si Si O O O Si Si O Si O O O O Si O O Si O O O O O O Si O O O O O Si O Hf O O O O Hf Hf Hf O O O O O Hf O Hf O Hf O O O O Hf Hf O O Hf O O O Hf Hf Hf O O O O Hf O O Hf O O Hf Hf O O O O O O O O Hf O Hf O O O O Hf O O O Hf Hf O Hf O O Hf O Rb Rb O Ge Rb O Rb Rb O O O Rb Ge O O", "tags": "010111000101001111101011001110110110000000100001010000011011101101010011221212221111212121112222121211121222112221121122122111121112122122211212111111111111111", "positions_angstrom": [[4.548, 9.423, 6.145], [9.736, 3.287, 9.324], [1.286, 8.733, 8.754], [0.609, 2.496, 9.64], [3.784, 1.702, 12.734], [3.688, 0.63, 10.331], [8.358, 1.677, 8.315], [8.595, 7.397, 7.608], [8.01, 4.345, 7.42], [4.372, 6.54, 10.153], [7.079, 8.586, 5.655], [0.56, 1.45, 10.895], [4.397, 6.359, 8.532], [4.321, 5.8, 7.035], [5.845, 8.955, 11.259], [3.692, 0.291, 11.922], [9.066, 5.601, 9.423], [6.061, 5.902, 13.836], [6.51, 6.237, 12.298], [0.946, 1.65, 8.297], [9.391, 7.144, 8.977], [2.76, 8.645, 8.066], [5.997, 1.61, 9.546], [3.763, 3.215, 12.15], [8.089, 6.135, 5.429], [7.242, 4.876, 6.076], [6.09, 0.345, 16.27], [4.41, 1.892, 9.604], [9.073, 7.744, 10.514], [6.336, 0.711, 5.173], [4.65, 8.1, 10.462], [2.89, 6.019, 10.658], [6.229, 2.314, 7.212], [4.895, 9.826, 12.367], [2.354, 3.998, 12.308], [0.662, 1.818, 6.686], [0.393, 9.435, 6.079], [3.767, 2.085, 8.147], [6.037, 2.273, 5.615], [2.039, 2.406, 6.11], [8.977, 3.139, 7.884], [6.831, 1.205, 8.213], [0.821, 10.444, 11.532], [0.237, 0.528, 5.78], [6.647, 10.227, 7.592], [4.456, 2.57, 5.474], [3.451, 2.866, 6.73], [7.512, 1.168, 16.04], [1.895, 8.942, 5.638], [1.778, 4.899, 11.083], [9.952, 2.892, 6.601], [6.951, 3.549, 5.103], [3.434, 4.455, 7.012], [9.718, 8.455, 5.486], [8.378, 7.651, 6.021], [4.213, 3.167, 10.588], [1.575, 3.782, 9.913], [3.227, 8.516, 6.492], [10.28, 10.155, 12.777], [0.398, 5.602, 11.67], [2.245, 10.214, 12.327], [3.613, 6.975, 6.165], [4.812, 4.014, 13.02], [5.551, 5.774, 11.041], [6.135, 9.835, 6.095], [8.032, 5.575, 12.212], [0.512, 7.299, 8.931], [6.86, 9.833, 10.504], [0.296, 9.447, 7.692], [5.799, 5.492, 6.469], [4.669, 5.088, 14.242], [1.074, 9.472, 10.21], [1.528, 0.1, 22.367], [5.363, 8.854, 21.888], [7.176, 7.143, 20.301], [0.159, 0.104, 23.84], [9.977, 8.746, 17.966], [9.365, 1.85, 23.467], [1.527, 7.1, 22.366], [9.365, 8.848, 23.47], [1.733, 3.939, 16.454], [7.463, 2.61, 15.466], [7.268, 8.702, 18.154], [9.875, 0.05, 19.686], [5.408, 7.103, 23.846], [5.898, 7.185, 18.551], [8.22, 0.1, 23.895], [3.386, 5.294, 20.112], [2.64, 1.85, 22.083], [8.492, 5.494, 19.706], [7.939, 3.541, 20.112], [4.442, 6.965, 19.969], [0.16, 7.103, 23.84], [8.219, 3.601, 23.894], [4.112, 8.849, 23.471], [6.776, 7.1, 22.372], [2.364, 5.424, 18.426], [0.112, 5.356, 21.883], [0.622, 0.035, 17.968], [7.888, 1.85, 22.084], [2.6, 0.087, 20.422], [2.069, 1.673, 18.31], [2.953, 5.608, 16.386], [1.527, 3.6, 22.366], [3.222, 8.75, 19.882], [8.219, 7.099, 23.897], [5.408, 0.102, 23.844], [7.888, 5.351, 22.083], [4.745, 9.034, 18.586], [3.317, 1.94, 19.89], [7.89, 8.85, 22.084], [5.408, 3.602, 23.846], [4.112, 5.35, 23.472], [7.32, 5.762, 18.184], [1.841, 3.585, 20.242], [4.112, 1.849, 23.473], [6.105, 10.479, 18.288], [9.686, 7.154, 19.889], [0.113, 8.854, 21.883], [5.362, 5.355, 21.889], [0.613, 0.105, 15.93], [0.159, 3.602, 23.838], [2.967, 3.601, 23.894], [1.348, 6.842, 16.5], [4.401, 3.707, 19.816], [8.644, 1.705, 19.6], [1.875, 7.168, 20.24], [6.777, 0.099, 22.372], [4.822, 1.309, 18.83], [4.627, 6.485, 17.194], [4.448, 4.259, 15.588], [2.968, 0.1, 23.895], [0.728, 7.127, 18.399], [0.112, 1.855, 21.881], [2.641, 8.85, 22.08], [1.937, 9.009, 18.361], [9.364, 5.35, 23.468], [6.776, 3.601, 22.372], [5.361, 1.856, 21.888], [1.045, 3.623, 18.258], [10.172, 5.151, 18.476], [2.966, 7.1, 23.893], [8.671, 8.837, 19.622], [2.64, 5.35, 22.082], [7.894, 1.505, 11.913], [9.428, 4.408, 15.198], [6.566, 7.846, 12.267], [10.114, 0.642, 14.515], [6.054, 8.471, 14.984], [10.085, 2.225, 18.316], [5.997, 3.575, 17.574], [1.373, 7.951, 14.001], [3.458, 6.172, 14.375], [8.497, 0.148, 15.154], [7.258, 0.115, 20.117], [3.211, 1.71, 15.605], [9.286, 6.058, 11.107], [10.362, 2.202, 13.985], [7.82, 1.182, 17.765]]}, "structure_after_r2SCAN": {"cell_angstrom": [10.5, 10.5, 29.0], "elements": "O O Si Si O O O O O Si O O O Si Si Si O O Si O Si O O Si O Si O Si O O O O O O O Si Si O Si O Si Si Si O O O Si Si O Si O O O O Si O O Si O O O O O O Si O O O O O Si O Hf O O O O Hf Hf Hf O O O O O Hf O Hf O Hf O O O O Hf Hf O O Hf O O O Hf Hf Hf O O O O Hf O O Hf O O Hf Hf O O O O O O O O Hf O Hf O O O O Hf O O O Hf Hf O Hf O O Hf O Rb Rb O Ge Rb O Rb Rb O O O Rb Ge O O", "tags": "010111000101001111101011001110110110000000100001010000011011101101010011221212221111212121112222121211121222112221121122122111121112122122211212111111111111111", "positions_angstrom": [[4.548, 9.423, 6.145], [9.748, 3.276, 9.322], [1.286, 8.733, 8.754], [0.64, 2.52, 9.629], [3.867, 1.71, 12.666], [3.722, 0.612, 10.287], [8.358, 1.677, 8.315], [8.595, 7.397, 7.608], [8.01, 4.345, 7.42], [4.444, 6.55, 10.143], [7.079, 8.586, 5.655], [0.682, 1.478, 10.874], [4.397, 6.359, 8.532], [4.321, 5.8, 7.035], [5.914, 8.971, 11.204], [3.76, 0.292, 11.876], [9.126, 5.586, 9.398], [6.204, 5.887, 13.749], [6.632, 6.268, 12.222], [0.946, 1.65, 8.297], [9.396, 7.14, 8.966], [2.76, 8.645, 8.066], [6.012, 1.632, 9.542], [3.834, 3.216, 12.081], [8.089, 6.135, 5.429], [7.242, 4.876, 6.076], [6.233, 0.267, 15.921], [4.428, 1.886, 9.579], [9.085, 7.733, 10.498], [6.336, 0.711, 5.173], [4.69, 8.113, 10.454], [2.978, 6.017, 10.68], [6.229, 2.314, 7.212], [4.975, 9.847, 12.318], [2.424, 3.984, 12.288], [0.662, 1.818, 6.686], [0.393, 9.435, 6.079], [3.767, 2.085, 8.147], [6.037, 2.273, 5.615], [2.039, 2.406, 6.11], [8.977, 3.139, 7.884], [6.831, 1.205, 8.213], [0.913, 10.47, 11.485], [0.237, 0.528, 5.78], [6.647, 10.227, 7.592], [4.456, 2.57, 5.474], [3.451, 2.866, 6.73], [7.633, 1.116, 15.696], [1.895, 8.942, 5.638], [1.858, 4.896, 11.066], [9.952, 2.892, 6.601], [6.951, 3.549, 5.103], [3.434, 4.455, 7.012], [9.718, 8.455, 5.486], [8.378, 7.651, 6.021], [4.194, 3.181, 10.506], [1.595, 3.822, 9.877], [3.227, 8.516, 6.492], [10.36, 10.128, 12.678], [0.488, 5.622, 11.648], [2.326, 10.203, 12.297], [3.613, 6.975, 6.165], [4.979, 4.019, 12.811], [5.686, 5.811, 10.952], [6.135, 9.835, 6.095], [8.135, 5.578, 12.169], [0.512, 7.299, 8.931], [6.895, 9.848, 10.408], [0.296, 9.447, 7.692], [5.799, 5.492, 6.469], [4.812, 5.063, 14.048], [1.122, 9.476, 10.191], [1.779, 0.053, 21.984], [5.614, 8.808, 21.505], [7.371, 7.106, 19.919], [0.411, 0.057, 23.457], [10.155, 8.719, 17.648], [9.616, 1.803, 23.085], [1.778, 7.054, 21.983], [9.616, 8.802, 23.087], [1.85, 3.878, 16.126], [7.525, 2.516, 15.016], [7.447, 8.659, 17.794], [10.028, 0.015, 19.366], [5.659, 7.056, 23.463], [6.09, 7.136, 18.185], [8.471, 0.053, 23.513], [3.594, 5.257, 19.732], [2.891, 1.803, 21.701], [8.668, 5.444, 19.342], [8.091, 3.503, 19.759], [4.65, 6.927, 19.623], [0.412, 7.056, 23.458], [8.471, 3.554, 23.512], [4.363, 8.802, 23.088], [7.028, 7.054, 21.99], [2.492, 5.385, 18.085], [0.364, 5.309, 21.5], [0.81, -0.002, 17.697], [8.139, 1.804, 21.701], [2.76, 0.036, 20.017], [2.238, 1.649, 17.978], [3.042, 5.547, 16.09], [1.778, 3.554, 21.984], [3.416, 8.697, 19.5], [8.47, 7.053, 23.514], [5.659, 0.055, 23.462], [8.14, 5.304, 21.7], [4.918, 8.976, 18.181], [3.514, 1.902, 19.528], [8.142, 8.803, 21.701], [5.66, 3.555, 23.464], [4.363, 5.303, 23.09], [7.516, 5.719, 17.81], [2.063, 3.546, 19.876], [4.364, 1.802, 23.09], [6.279, 10.424, 17.93], [9.871, 7.106, 19.544], [0.364, 8.808, 21.501], [5.613, 5.308, 21.506], [0.817, 0.101, 15.679], [0.411, 3.555, 23.456], [3.218, 3.554, 23.512], [1.444, 6.783, 16.152], [4.598, 3.668, 19.413], [8.79, 1.666, 19.25], [2.086, 7.119, 19.871], [7.028, 0.052, 21.99], [4.97, 1.248, 18.423], [4.76, 6.417, 16.885], [4.52, 4.184, 15.34], [3.219, 0.053, 23.512], [0.887, 7.085, 18.071], [0.364, 1.808, 21.499], [2.892, 8.804, 21.697], [2.124, 8.933, 17.996], [9.615, 5.303, 23.086], [7.027, 3.554, 21.99], [5.612, 1.809, 21.506], [1.196, 3.563, 17.929], [10.324, 5.084, 18.142], [3.218, 7.053, 23.511], [8.842, 8.786, 19.27], [2.891, 5.304, 21.699], [7.864, 1.549, 12.067], [9.524, 4.397, 14.976], [6.65, 7.876, 12.212], [10.279, 0.639, 14.317], [5.502, 8.418, 14.803], [10.242, 2.165, 17.983], [6.211, 3.542, 17.212], [1.336, 7.793, 13.657], [3.609, 6.161, 14.104], [8.69, 0.106, 14.933], [7.425, 0.071, 19.743], [3.488, 1.6, 15.479], [9.38, 6.048, 11.072], [10.482, 2.201, 13.767], [7.934, 1.216, 17.408]]}, "run_times": ["melt and quench of 2 cells with the learned potential PET-MAD, 64 runs (159 atoms): 2,054 to 6,371 s each on 4 vCPUs (AMD EPYC, Intel Xeon).", "r²SCAN relaxation, 125 runs (159 atoms): 105 to 773 s each on 16 vCPUs (AMD EPYC, Intel Xeon).", "HSE06 single point, 4 runs (159 atoms): 440 to 1,208 s each on 16 vCPUs (AMD EPYC, Intel Xeon)."]}